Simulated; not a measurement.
{"formula": "ZnNiVO4", "space_group": "C222_1", "property": "magnetic ground state among collinear orders", "method": {"name": "r²SCAN+U (U = 2.4 eV on Ni and 1 eV on V)", "program": "dft", "known_error": "On oxides and halides with a U in our tests, it told rightly whether a magnet has a net moment or is an antiferromagnet in 158 of 184, missed measured ordered moments by 0.3 μB on average, and gave an order to 10 of 11 that really have none. Its competing phases and elements may have used any of our builds. Put on one zero, their energies agreed within 0.13 meV per atom in nine of ten, but about one magnetic run in fifty ended in another state."}, "notes": ["The moments are spins alone, and a site's is that within a sphere whose radius is about 0.4 of its atom's shortest bond.", "A label such as O1 counts that element's sites, in the structure's order.", "In our tests on oxides, the gap in r²SCAN with a U missed measured ones by 0.5 eV on average, and was about as often too wide as too narrow."], "caution": "Some of these results are doubtful; see the notes after them.", "values": {"magnetic_order": "antiferromagnetic", "kind_of_order_is_decided_in_this_method": true, "net_moment_μB_per_formula_unit": 0.0, "site_moments_μB": {"Ni": [1.67, -1.67], "V": [0.8, -0.8], "O1": [0.05, -0.05], "O2": [0.07, -0.07], "O3": [0.04, -0.04]}, "list_of_orders": [{"order": "the ground state's order (spins opposed in none of the Ni–V pairs at 2.90 Å, 2/3 at 2.94 Å and none of the Ni–Ni pairs at 2.95 Å)", "energy_meV_per_magnetic_atom": -3.0}, {"order": "spins opposed in none of the Ni–V pairs at 2.90 Å, 1/3 at 2.94 Å and all of the Ni–Ni pairs at 2.95 Å", "energy_meV_per_magnetic_atom": -1.9}, {"order": "spins opposed in all of the Ni–V pairs at 2.90 Å, 2/3 at 2.94 Å and none of the Ni–Ni pairs at 2.95 Å", "energy_meV_per_magnetic_atom": -0.2}, {"order": "parallel spins", "energy_meV_per_magnetic_atom": 0}, {"order": "Ni opposed to V (spins opposed in all of the Ni–V pairs at 2.90 Å, all at 2.94 Å and none of the Ni–Ni pairs at 2.95 Å)", "energy_meV_per_magnetic_atom": 2.6}]}, "structure": {"cell": {"a": 8.218, "b": 8.427, "c": 8.386}, "sites": [["Zn", "4a", 0.2495, 0, 0], ["Zn", "4b", 0, 0.2509, 0.25], ["Ni", "8c", 0.1263, 0.1264, 0.626], ["V", "8c", 0.1287, 0.3704, 0.8773], ["O", "8c", 0.1083, 0.3722, 0.6398], ["O", "8c", 0.122, 0.1441, 0.8691], ["O", "8c", 0.121, 0.3893, 0.1067], ["O", "8c", 0.1475, 0.1172, 0.3753]], "relaxed_in": "r²SCAN+U (U = 2.4 eV on Ni and 1 eV on V)", "starting_structure": "a guess, made by putting other elements into another crystal's structure, and relaxing or resizing it with learned potentials"}, "ground_state": {"method": "r²SCAN+U", "program": "dft", "energy_above_hull_meV_per_atom": 0}, "notes_on_the_results": {"notes": ["By their coarse meshes of k-points, the list's energies can be several meV off.", "Spins are parallel out to 2.90 Å, and opposed in 2/3 of the Ni–V pairs at 2.94 Å and in none of the Ni–Ni pairs at 3.00 Å. The spins form (010) layers 2.2 Å apart, two up and two down.", "This is the lowest state found from 54 collinear starts. The list's distances and energies, per Ni or V atom, are from rougher runs with fewer k-points, on the structure relaxed from parallel spins. With the two compared states relaxed and with the full k-points, this state lies 3.2 meV per Ni or V atom below parallel spins. The list leaves out further states, from +0.5 up.", "The electrons with a U may settle in several states, and this is the lowest that a search found in this cell."]}}